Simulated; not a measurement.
{"formula": "BaFe2(PO4)2", "space_group": "P3_121", "property": "relaxed structure and formation energy", "method": {"name": "r²SCAN+U (U = 2.5 eV on Fe)", "program": "dft", "known_error": "On oxides and halides with a U in our tests, it missed measured formation enthalpies by 0.03 eV per atom and volumes by 1% on average. Its competing phases and elements may have used any of our builds. Put on one zero, their energies agreed within 0.13 meV per atom in nine of ten, but about one magnetic run in fifty ended in another state."}, "notes": ["The hull is built from a list of measured and predicted phases of these elements, in the same method. Most of those were relaxed by a learned potential and then loosely by DFT, which in a few left the potential's cell as it was.", "The energies of the metals with a U, and of O₂, F₂ and Cl₂, each have a shift that is fitted to measured formation enthalpies.", "A label such as O1 counts that element's sites, in the structure's order.", "The formation energy is relative to bcc Ba, Fe's fitted energy, black P (measured enthalpies usually start from red P or else from white P, which lies higher) and O₂'s fitted energy.", "In our tests on oxides, the gap in r²SCAN with a U missed measured ones by 0.5 eV on average, and was about as often too wide as too narrow.", "r²SCAN+U can choose the wrong magnetic order, or give one to a crystal that really has none."], "caution": "Some of these results are doubtful; see the notes after them.", "structure": {"cell": {"a": 5.268, "c": 24.783}, "sites": [["Ba", "3a", 0.0203, 0, "1/3"], ["Fe", "6c", 0.2827, 0.6616, 0.7764], ["P", "6c", 0.328, 0.6803, 0.9114], ["O", "6c", 0.0202, 0.6289, 0.9232], ["O", "6c", 0.0194, 0.571, 0.2692], ["O", "6c", 0.0655, 0.6255, 0.6048], ["O", "6c", 0.2867, 0.6125, 0.5178]], "relaxed_in": "r²SCAN+U (U = 2.5 eV on Fe)", "before_relaxation": {"source": "a calculated one from the Open Quantum Materials Database", "space_group": "P3_121", "cell": {"a": 5.168, "c": 24.754}, "sites": [["Ba", "3a", 0.0375, 0, "1/3"], ["Fe", "6c", 0.2563, 0.6621, 0.7787], ["P", "6c", 0.3148, 0.6836, 0.9114], ["O", "6c", 0.0005, 0.6422, 0.9179], ["O", "6c", 0.0112, 0.5481, 0.271], ["O", "6c", 0.0863, 0.6534, 0.6068], ["O", "6c", 0.2741, 0.599, 0.5185]]}}, "values": {"formation_energy_eV_per_atom": -2.501, "energy_above_hull_meV_per_atom": 30, "band_gap_eV": 2.93, "gap_is_direct": false, "least_direct_gap_eV": 2.95, "density_g_per_cm3": 3.67, "volume_Å3_per_atom": 15.27, "magnetic_order": "antiferromagnetic", "kind_of_order_is_decided_in_this_method": false, "net_moment_μB_per_formula_unit": 0.0, "dimensions_of_bonding": 3, "is_polar": false, "nearest_neighbours_Å": {"P–O": 1.53, "Fe–O": 1.92, "Ba–O": 2.74}, "neighbours": {"Ba": "10 O (4 at 2.74, 2 at 2.76 and 4 at 3.40 Å) [2 more O at 3.83 Å]", "Fe": "5 O (4 at 1.92 to 2.07 and 1 at 2.79 Å) [1 more O at 3.22 Å]", "P": "4 O (2 at 1.53 and 2 at 1.55 Å)", "O1 and O3": "1 P at 1.53 to 1.55 Å, 1 Fe at 2.02 to 2.05 Å (P–O–Fe 111 to 131°) and 1 Ba at 2.74 Å", "O2": "1 P at 1.55 Å, 1 Fe at 2.07 Å (P–O–Fe 115°) and 2 Ba at 2.76 and 3.40 Å", "O4": "1 P at 1.53 Å and 2 Fe at 1.92 and 2.79 Å"}, "shortest_distances_of_other_pairs_Å": {"Fe–P": 2.95, "Ba–P": 3.68, "Ba–Fe": 4.0}, "lowest_mixture_of_other_formulas": [{"formula": "Fe3(PO4)2", "space_group": "P2_1/c", "share_of_atoms": 0.667, "formation_energy_eV_per_atom": -2.156, "structure_is_from": "the Materials Project"}, {"formula": "Ba3(PO4)2", "space_group": "R-3m", "share_of_atoms": 0.333, "formation_energy_eV_per_atom": -3.242, "structure_is_from": "the Materials Project"}], "energy_above_that_mixture_meV_per_atom": 17}, "measured": ["Measured on BaFe2(PO4)2 (R-3): optical gap 1.5 eV (optical spectroscopy)."], "notes_on_the_results": {"notes": ["DFT reaches this structure both by itself and after a learned potential has taken the relaxation's first steps. No distortion of lower symmetry was looked for, except any that an order of spins or orbitals brings, so the crystal may be unstable against one.", "Through its 10 O, Ba shares edges with 2 Ba, 4 Fe and 4 P, and corners with 4 Ba, 2 Fe and 2 P. Through its 5 O, Fe shares edges with 2 Ba and 1 P, and corners with 1 Ba, 2 Fe (Fe–O–Fe 122°) and 3 P. Through its 4 O, P shares edges with 2 Ba and 1 Fe, and corners with 1 Ba and 3 Fe.", "The crystal lies 30 meV per atom above another structure of this formula, one from the Materials Project in space group R-3. That structure has a formation energy of −2.531 eV per atom and 12.4 Å³ per atom, and is listed with 26 atoms in its primitive cell. On its own mesh of k-points, that structure's gap is 2.7 eV in r²SCAN+U (a full calculation may find another magnetic order, and a gap that differs by about 1 eV).", "The magnetic order is undecided, since the lowest states are too close to rank with confidence.", "The gap depends on the order: in r²SCAN+U and on the same k-points, another state, with a net moment of 2.7 μB per formula unit, has a gap that is 0.08 eV narrower.", "Occupations of the d shells' natural orbitals, out of 1 for each spin, with U = 2.5 eV on Fe: Fe, majority 1.00 × 3, 0.99, 0.98 and minority 0.99, 0.10, 0.07, 0.05, 0.04.", "The electrons with a U may settle in several states, and this is the lowest that a search found in this cell.", "The band gap is indirect, from L to Γ. The least direct gap lies at Γ."]}, "run_times": {"relaxation_and_ground_state": ["The learned potential PET-OMat, first guess at the structure, which DFT may not use (39 atoms): 19 s on 4 vCPUs (AMD EPYC).", "r²SCAN+U single point, 28 runs (spin-polarised): from 11 s (39 atoms, 25 k-points) to 96 s (39 atoms, 98 k-points) on 16 vCPUs, summing to 16 min.", "r²SCAN+U single point (39 atoms, 25 k-points, light settings): 21 s on 4 vCPUs (Intel Xeon).", "r²SCAN+U search for the lowest filling of the orbitals, 2 runs (39 atoms, 9 k-points, spin-polarised, light settings): 6.8 to 7.4 min each on 4 vCPUs (Intel Xeon).", "r²SCAN+U search for the lowest filling of the orbitals (39 atoms, 9 k-points, spin-polarised, light settings): 30 s on 16 vCPUs (AMD EPYC).", "r²SCAN+U relaxation, 2 runs (39 atoms, spin-polarised): 28 s (16 k-points, 5 steps) and 76 s (25 k-points, 6 steps) on 16 vCPUs (Intel Xeon).", "r²SCAN+U single point with band energies, 3 runs (39 atoms, 98 k-points, spin-polarised): from 2.0 min (bands at 20 k-points) to 6.6 min (bands at 76 k-points) on 16 vCPUs, summing to 12 min.", "Together these used 9.0 vCPU-hours."]}}